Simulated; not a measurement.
{"formula": "RbInO", "space_group": "Cmcm", "property": "band gap", "method": {"name": "HSE06, without phonons or spin–orbit coupling, but for the values that name the coupling", "program": "dft", "known_error": "In our tests HSE06 closed several narrow gaps, of up to 0.3 eV, and an optical one of 0.75 eV. A zero can also be false where the real crystal has a lower symmetry."}, "notes": ["The calculation keeps the crystal's symmetry, so it could miss a gap that needs orbitals or charges to order, or atoms to pair.", "The change that spin–orbit coupling makes to the gap is from HSE06 made self-consistent with it."], "caution": "The crystal's structure or ground state is in some doubt; see the notes after the results.", "values": {"band_gap_eV": 0.0, "band_gap_with_spin_orbit_eV": 0.0}, "structure": {"cell": {"a": 3.392, "b": 13.98, "c": 5.608}, "sites": [["Rb", "4c", 0, 0.1886, 0.25], ["In", "4c", 0, 0.452, 0.25], ["O", "4c", 0, 0.8532, 0.25]], "relaxed_in": "r²SCAN", "starting_structure": "a calculated one from the Alexandria database"}, "ground_state": {"method": "r²SCAN", "program": "dft", "energy_above_hull_meV_per_atom": 22, "band_gap_eV": 0.0, "magnetic_order": "none"}, "notes_on_the_results": {"notes": ["The valence and conduction bands overlap, by at least 0.45 eV.", "With the coupling, the valence and conduction bands overlap, by at least 0.44 eV.", "The remaining notes are on the crystal's structure and ground state.", "Another structure of this formula, one built by analogy with a form of RbTlO, in space group C2/m, lies 13 meV per atom below the crystal.", "The ground state's bands, in r²SCAN, touch or overlap only slightly, and that functional can close a real gap."]}, "run_times": {"this_property": ["HSE06 single point with band energies (6 atoms, 144 k-points, bands at 4 k-points): 9 s on 16 vCPUs (AMD EPYC).", "r²SCAN+SOC single point with band energies (6 atoms, 200 k-points, with a search for the band edges over many further k-points): 5 s on 16 vCPUs (AMD EPYC).", "HSE06+SOC single point with band energies (6 atoms, 144 k-points, bands at 1 k-point): 1.9 min on 16 vCPUs (Intel Xeon).", "Together these used 35 vCPU-minutes."]}}